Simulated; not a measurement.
{"formula": "Cs2CaPuI6", "space_group": "Fm-3m", "property": "magnetic ground state among collinear orders", "method": {"name": "r²SCAN+U (U = 1 eV on Pu)", "program": "dft", "known_error": "Our tests don't give its error for the magnetic order of a compound of Np or Pu, and it can choose the wrong order, or give one to a crystal that really has none."}, "notes": ["The moments are spins alone, and a site's is that within a sphere whose radius is about 0.4 of its atom's shortest bond.", "The values with spin–orbit coupling rest on a further run, with no atom moved and the spins started along c. All the others leave it out. A small change in an actinide's spin doesn't show that the coupling matters little.", "In our tests, r²SCAN+U put plutonium's dihalides, Pu₂Cl₅ and Pu₂Br₅ 40 to 110 meV per atom below mixtures of the metal and the trihalide. That is doubtful, since a study of the phase diagram of Pu and PuCl₃ found no lower chloride (Los Alamos report LADC-5728).", "The moments on plutonium are the spins alone, without the orbital moment, which opposes the spin and is usually as large or larger. The real moments on plutonium, and their order, may be quite different, or they may vanish. With five 5f electrons plutonium's real moment is about 1 μB at most, and with six it is zero, so a larger spin here doesn't mean a larger real moment.", "The ground state's two gaps alone don't show whether spin–orbit coupling has inverted the bands.", "With spin–orbit coupling a gap in r²SCAN+U is usually too narrow, unless the bands are inverted, so it needn't be nearer the real one than the gap without."], "caution": "Some of these results are doubtful; see the notes after them.", "structure": {"cell": {"a": 12.545}, "sites": [["Cs", "8c", 0.25, 0.25, 0.25], ["Ca", "4a", 0, 0, 0], ["Pu", "4b", 0.5, 0.5, 0.5], ["I", "24e", 0.2461, 0, 0]], "relaxed_in": "r²SCAN+U (U = 1 eV on Pu)", "starting_structure": "a calculated one from the Alexandria database"}, "values": {"magnetic_order": "ferromagnetic", "kind_of_order_is_decided_in_this_method": false, "net_moment_μB_per_formula_unit": 6.0, "magnetisation_T": 0.14, "site_moments_μB": {"Pu": 5.65}, "with_spin_orbit": {"sizes_of_spin_moments_μB": {"Pu": 5.5}, "net_spin_moment_μB_per_formula_unit": 5.88}, "without_it_on_the_same_k_points": {"sizes_of_spin_moments_μB": {"Pu": 5.65}, "net_spin_moment_μB_per_formula_unit": 6.0}, "list_of_orders": [{"order": "parallel spins", "energy_meV_per_magnetic_atom": 0}, {"order": "spins opposed in half of the Pu–Pu pairs at 8.87 Å", "energy_meV_per_magnetic_atom": 0.8}, {"order": "spins opposed in 2/3 of the Pu–Pu pairs at 8.87 Å", "energy_meV_per_magnetic_atom": 1.0}]}, "ground_state": {"method": "r²SCAN+U", "program": "dft", "energy_above_hull_meV_per_atom": 24}, "notes_on_the_results": {"notes": ["By their coarse meshes of k-points, the list's energies can be several meV off.", "The magnetic order is undecided, since the lowest states are too close to rank with confidence. One of them has opposed spins and no net moment, and the values are for another. The spins lie 8.9 Å or more apart and hardly couple, so they would be paramagnetic at all but the lowest temperatures.", "This is the lowest state found from three collinear starts. The list's distances and energies, per Pu, are from rougher runs with fewer k-points, on the structure relaxed from parallel spins. With the full k-points, and relaxed only where that promised a gain, the best other state lies 0.9 meV per Pu higher. The gap depends on the order: in r²SCAN+U and on the same k-points, another state, with opposed spins and no net moment, has a gap that is 0.13 eV wider.", "The electrons with a U may settle in several states, and this is the lowest that a search found in this cell. A run that starts from free atoms' orbitals, with high parallel spins, ends instead in a metal. That lies 59 meV per atom above the lowest state that a search of the orbitals finds, with both on a starting guess that a learned potential had relaxed and DFT hadn't."]}}